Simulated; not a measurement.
{"formula": "Dy2ZnS4", "space_group": "Pnma", "property": "doping limits", "method": {"name": "r²SCAN supercells of the charged native defects, at one k-point, corrected for their size, and set against HSE06's band edges", "program": "VASP 6.6.1, with our DFT code for the band edges and the permittivity, and pydefect 0.10.1 for the correction", "known_error": "Where two crystals' limits differed by 0.75 eV or more, the one with the lower value had reached the higher measured carrier density in 26 of 26 p-type pairs, mostly against three oxides, and 36 of 47 n-type ones, and in wide gaps the limits can be too hopeful by 0.7 eV or more."}, "notes": ["The limits are from vacancies of Dy, Zn and S; interstitial Dy, Zn and S; the antisites S on Dy, S on Zn, Dy on S, Dy on Zn, Zn on S and Zn on Dy. Net charges are in brackets, with any spin. With its electrons paired, each is taken at its usual charges, or, if it has none, at growing charges of both signs, up to one that is too great for it, and beyond 4 only as far as its ions' full charges lead. Unpaired electrons are tried where one of those states has a level for them. A listed state needn't be the defect's stable one anywhere in the gap, and at a high charge may include carriers that the host traps beside it. The supercell has 56 atoms, and its images lie 10.1 Å apart. There, at one mean-value k-point, away from Γ, VASP relaxed 124 defect structures with PBEsol, and then, with r²SCAN, each defect's best at each charge that it held. A relaxation stops, often at its first step in the second functional, once it is predicted to gain under 4 meV more in the first or 8 meV in the second, and that gain is counted. One that runs out of steps may have up to 50 meV left. The size correction (after Kumagai and Oba) uses a static permittivity of 12.2 to 14.8 by axis.", "A limit is the Fermi level at which the first of these native defects costs nothing, and says nothing of whether a dopant dissolves or is shallow.", "The remaining notes are on the crystal's structure and ground state.", "Dy is calculated as trivalent, with its 4f electrons held in the core, so their moment and levels are left out. Its PAW file is pslibrary's, regenerated with an added f projector that was set by agreement with VASP.", "The gap in r²SCAN is usually too narrow, but the 4f levels that are left out, above all Pr's and Tb's, can really lie inside a wide gap, and make the real one narrower still."], "caution": "The crystal's structure or ground state is in some doubt; see the notes after the results.", "values": {"host_band_gap_eV": 3.32, "p_type_limit_above_valence_band_eV": 0.52, "n_type_limit_below_conduction_band_eV": 0.35, "growth_for_these_limits": "the best for each doping"}, "structure": {"cell": {"a": 13.49, "b": 7.879, "c": 6.301}, "sites": [["Dy", "4a", 0, 0, 0], ["Dy", "4c", 0.2336, 0.25, 0.4939], ["Zn", "4c", 0.4081, 0.25, 0.911], ["S", "4c", 0.069, 0.25, 0.7419], ["S", "4c", 0.4098, 0.25, 0.2731], ["S", "8d", 0.1681, 0.5154, 0.2454]], "relaxed_in": "r²SCAN", "starting_structure": "a calculated one from the Materials Project"}, "ground_state": {"method": "r²SCAN", "program": "our DFT code", "energy_above_hull_meV_per_atom": 19, "magnetic_order_without_4f_moments": "none"}, "notes_on_the_results": {"notes": ["Aligned by the mean electrostatic potential, HSE06's valence-band top lies 0.38 eV below r²SCAN's, and its conduction-band bottom 0.19 eV above r²SCAN's, whose gap is 2.75 eV with the supercell's settings. The 4f electrons of Dy are held in the core, so any band edge, level or trapping that they would bring is left out. The chemical potentials are bounded by the crystal's competing phases, calculated in our DFT code with r²SCAN at 0 K. Any lower form of its own formula is ignored. These energies put the crystal 19 meV per atom above its competing phases of other formulas, which is within the functional's error, so it is taken as level with them, which narrows the chemical potentials' range or fixes them.", "p-type limit: 0.52 eV, counted from the valence-band top into the gap. With the Fermi level there, interstitial Dy (3+) costs nothing. This is with chemical potentials, counted from the elements at 0 K, of −5.96 eV for Dy, −1.92 eV for Zn and −0.05 eV for S, in equilibrium with solid ZnS from the Materials Project, solid Dy₂S₃ (structure by analogy) and solid Dy₆S₁₁ (structure by analogy). The limit depends on how stable solid Dy₂S₃ and solid Dy₆S₁₁ really are, for which only a predicted structure was used.", "In that growth, with the Fermi level at the valence-band top, the formation energies, in the order in which the donors would pin it, are −1.56 eV for interstitial Dy (3+), −0.77 eV for interstitial Zn (2+), −0.09 eV for Dy on Zn (+), −0.19 eV for Zn on S (4+), −0.05 eV for Dy on S (5+), 0.09 eV for the S vacancy (2+), 0.55 eV for S on Zn (3+, spin 1/2), 0.44 eV for S on Zn (2+), 0.90 eV for S on Zn (4+), 0.55 eV for interstitial Dy (2+, spin 1/2), 1.70 eV for Dy on S (4+, spin 1/2), 1.62 eV for Zn on S (3+, spin 1/2), 2.13 eV for Dy on S (3+), 1.11 eV for S on Zn (+, spin 1/2), 2.29 eV for Zn on S (2+), 1.64 eV for interstitial Zn (+, spin 1/2), 1.64 eV for S on Dy (+), 4.30 eV for Dy on S (2+, spin 1/2), 4.76 eV for Zn on S (+, spin 1/2) and 7.24 eV for Dy on S (+). Where a defect costs more at a greater charge, by these energies it never takes that charge with the Fermi level in the gap. Interstitial Dy (3+) has 6 S at 2.66 to 2.85 Å and 1 Zn at 2.93 Å.", "n-type limit: 0.35 eV, counted from the conduction-band bottom into the gap. With the Fermi level there, the Zn vacancy (2−) costs nothing. This is with chemical potentials, counted from the elements at 0 K, of −3.08 eV for Dy, 0.00 eV for Zn and −1.96 eV for S, in equilibrium with elemental Zn, solid ZnS from the Materials Project and solid Dy₂S₃ (structure by analogy).", "In that growth, with the Fermi level at the conduction-band bottom, the formation energies, in the order in which the acceptors would pin it, are −0.69 eV for the Zn vacancy (2−), −0.08 eV for the Dy vacancy (3−), 0.33 eV for interstitial S (2−), 0.21 eV for Zn on Dy (−), 2.81 eV for S on Dy (5−), 2.27 eV for S on Dy (3−), 3.06 eV for S on Dy (4−, spin 1/2), 2.07 eV for the Dy vacancy (2−, spin 1/2), 4.18 eV for Zn on S (4−), 3.41 eV for Zn on S (3−, spin 1/2), 2.96 eV for the S vacancy (2−), 3.14 eV for Zn on S (2−), 1.85 eV for the Zn vacancy (−, spin 1/2), 3.95 eV for S on Dy (2−, spin 1/2), 1.98 eV for interstitial S (−, spin 1/2), 6.19 eV for Dy on S (3−), 2.26 eV for the S vacancy (−, spin 1/2), 5.16 eV for Dy on S (2−, spin 1/2), 2.98 eV for Zn on S (−, spin 1/2), 5.02 eV for Dy on S (−) and 5.49 eV for S on Dy (−). Where a defect costs more at a greater charge, by these energies it never takes that charge with the Fermi level in the gap. Around the Zn vacancy (2−), its 4 nearest S (at first 2.28 to 2.38 Å away) move about 0.1 Å outwards.", "HSE06 often falls short in a gap this wide. DD-RSH-CAM, a hybrid whose exact exchange follows the crystal's screening in r²SCAN, puts the band edges 3.9 eV apart, by our DFT code and without spin–orbit coupling. With its edges in place of HSE06's, the same defects would give a p-type limit of 0.84 eV and an n-type limit of 0.56 eV. In our tests on four oxides and nitrides, published n-type limits lay within about 0.2 eV of DD-RSH-CAM's, and three p-type ones between the two hybrids'.", "S on Dy (3+) and S on Dy (2+) are left out, since each doesn't hold that charge here, and takes electrons from the valence band or from distant atoms. Whether a defect holds a charge was tested only in PBEsol or r²SCAN, so a state that is left out might be held with the Fermi level between r²SCAN's band edge and HSE06's. A hole or an electron in a wide orbital that is made of a band's own states is taken to move with that band's edge from r²SCAN to HSE06. The formation energies above include that change, which is 0.38 eV for the S vacancy (2−), 0.38 eV for Dy on S (−), 0.77 eV for Dy on S (3−) and 0.38 eV for Dy on S (2−, spin 1/2).", "The remaining notes are on the crystal's structure and ground state.", "Learned potentials relaxed some other structures of this formula and put them higher, and DFT didn't calculate them, so one may still be lower."]}, "run_times": {"this_property": ["Our DFT code, r²SCAN single point (28 atoms, 18 k-points): 33 s on 4 vCPUs (Intel Xeon).", "Our DFT code, HSE06 single point (28 atoms, 18 k-points): 2.7 min on 32 vCPUs (Intel Xeon).", "Our DFT code, r²SCAN single point with band energies (28 atoms, 32 k-points, bands at 4 k-points): 10 s on 16 vCPUs (AMD EPYC).", "Our DFT code, r²SCAN DFPT Γ-point phonons, permittivity and Born charges with their ground state (28 atoms, 24 k-points, 192-point k-mesh for the field's response in a reduced basis): 13 min on 16 vCPUs (AMD EPYC).", "pydefect, finite-size charge corrections, 166 runs: 2 to 5 s each on 4 vCPUs, summing to 8.1 min.", "Our DFT code, r²SCAN DFPT permittivity and Born charges with their ground state (28 atoms, 24 k-points, 192-point k-mesh for the field's response in a reduced basis): 10 min on 16 vCPUs (Intel Xeon).", "Our DFT code, RPA@r²SCAN dielectric matrix at one q-point with its ground state (28 atoms, 2 k-points, 2,794 empty bands, 100 eV screening cutoff): 3.7 min on 16 vCPUs (AMD EPYC).", "Our DFT code, DD-RSH-CAM single point (28 atoms, 18 k-points): 2.8 min on 32 vCPUs (Intel Xeon).", "Its runs, timed or not, include those on the perfect crystal, and any on an element, but not those behind its hull of competing phases."]}}